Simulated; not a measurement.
{"material": "Pnma GeSe(001) on Fm-3m PoO₂(110)", "family": "junctions of semiconductors and insulators", "design": {"substrate": "PoO2", "film": "GeSe", "fit": 1}, "method": "One abrupt interface between two stoichiometric slabs in vacuum, at 0 K, with the film strained to the substrate. Indices are on the axes of each space group's standard setting. Each crystal was relaxed beforehand in r²SCAN+rVV10 in VASP. The learned potential PET-MAD ranked its faces and endings, and with D3 chose the arrangement, and but for magnetic metals and some other magnets set the film's thinning and inner displacements and each slab's far face, which DFT holds as they are. r²SCAN+rVV10 in our DFT code (PAW, 480 eV, dipole correction) relaxed up to 6 Å on each side of the interface, and the same atoms of each slab alone, for up to three pairs of endings. The values are those of the pair with the highest work of separation less the cost of its two cuts, which is the potential's less what the bare slabs gain in DFT. Band edges are those of the unstrained bulk crystals in HSE06, plus any spin–orbit shift, lined up by the atoms' potentials in each slab's middle, and followed to the interface along any field there. The spin–orbit shifts of PoO₂ are HSE06's own, on that build. They're how far the whole zone's edges move, against the mean potential, when the coupling is turned on. The spin–orbit shifts of GeSe are from r²SCAN in VASP.", "check_against_measurements": {"summary": "The valence offsets were compared with published measurements on 103 pairs, whatever face was measured, and the conduction offsets on 40, many of them derived from measured gaps. They were 0.91 and 0.93 eV off (root mean square). Half of the valence offsets were within 0.38 eV, but 19 missed by over 1 eV, and the worst by 3.9 eV. Sorted afterwards, those with a face that is said to be made neutral by a partly filled plane, or with a warning of a field, did no better than predicting no change, and those with a gap of over 6 eV were about 1.2 eV off. The work and the dipole are unchecked. About a fifth of the library was added after this comparison: most of its magnets, ordered alloys and semimetals, every crystal of over 24 atoms, and those with Pr, Nd or a noble gas.", "properties": {"valence offset": {"bar": "missed, with a mean error in a change of 0.92 eV, against a bar of 0.35 and 1.76 for predicting no change", "least_change_taken_as_resolved": "0.95 eV"}, "conduction offset": {"bar": "missed, with a mean error in a change of 0.70 eV, against a bar of 0.35 and 1.42 for predicting no change", "least_change_taken_as_resolved": "0.95 eV"}}}, "known_limit": "Our DFT code often warns that a k-mesh, which is shifted off Γ, lacks the crystal's symmetry. For 107 bulk crystals with that warning, the HSE06 gaps were within 0.1 eV of VASP's. Its effect on the slabs is untested.", "warnings": ["Nothing tests how far the two crystals would react in time, or whether this interface could be grown. Other faces, endings or oxygen contents can give very different values."], "caution": "Some of these results are doubtful; see the notes after them.", "substrate": {"formula": "PoO2", "space_group": "Fm-3m", "lattice_lengths_A": [5.439, 5.439, 5.439], "face": "(110)", "cells_in_the_ending": 1, "outer_planes_before_relaxing": "PoO₂, PoO₂ at 1.9 Å", "on_the_relaxed_bare_face": "each element's outermost atom lies at a depth of 0.0 Å for O and 0.2 Å for Po", "hse06_gap_eV": 1.88, "r2scan_rvv10_gap_without_spin_orbit_coupling_eV": 1.92, "spin_orbit_coupling_included": true, "bare_ionisation_energy_eV": 5.88, "bare_electron_affinity_eV": 4.0}, "film": {"formula": "GeSe", "space_group": "Pnma", "lattice_lengths_A": [10.904, 3.785, 4.571], "face": "(001)", "cells_in_the_ending": 1, "outer_planes_before_relaxing": "Ge, Se₂ at 1.8 Å, Ge at 2.3 Å", "on_the_relaxed_bare_face": "each element's outermost atom lies at a depth of 0.0 Å for Ge and 1.2 Å for Se", "note": "The lattice lengths are the unstrained crystal's, and the bare levels the strained film's.", "hse06_gap_eV": 1.33, "r2scan_rvv10_gap_without_spin_orbit_coupling_eV": 1.04, "spin_orbit_coupling_included": true, "bare_ionisation_energy_eV": 4.85, "bare_electron_affinity_eV": 3.52}, "fit": "1 cell of GeSe(001) on 2 of PoO₂(110), with [010] along [1-10], in 41.8 Å² and 100 atoms; the film is strained by +1.6% and −0.2% in the plane and −1.0% along its normal", "values": {"valence_offset_eV": 1.39, "conduction_offset_eV": 0.85, "work_of_separation_J_per_m2": 0.18, "shortest_distance_across_A": 1.74, "interface_dipole_eV": 0.36, "alignment": "staggered (type II), with the lower conduction edge in PoO₂ and the higher valence edge in GeSe"}, "standard_errors": {}, "definitions": {"valence_offset_eV": "The film's valence edge less the substrate's.", "conduction_offset_eV": "The film's conduction edge less the substrate's.", "work_of_separation_J_per_m2": "The energy to part the interface into two relaxed slabs, with the film still strained.", "shortest_distance_across_A": "The shortest distance between an atom of the substrate and one of the film.", "interface_dipole_eV": "How far joining raises the film's levels against the substrate's, from where a common vacuum level puts them."}, "search": ["the learned potential PET-MAD, with D3's dispersion, relaxed 32 placings, and has a work of separation of 1.19 J/m² for this one", "PoO₂ ends, before relaxing and in one cell of its face, in PoO₂, PoO₂ at 1.9 Å", "GeSe ends, before relaxing and in one cell of its face, in Ge, Se₂ at 1.8 Å, Ge at 2.3 Å"], "other_endings": [], "bonding": "shortest distance across 1.74 Å (Ge–O, the film's atom first); contacts within 1.17 times their covalent radii and 0.7 Å of both atoms' shortest: Ge–O 4.8 per nm² at 1.74 Å", "structure": {"cell_A": [[3.846, 0.0, 0.0], [0.0, 10.878, 0.0], [0.0, 0.0, 56.0]], "symbols": "Po O O Po O O Po O O Po O O Po O O Po O O Po O O Po O O Po O O Po O O Po O O Po O O Po O O Po O O Po O O Po O O Po O O Po O O Po O O Po O O Ge Se Se Ge Ge Se Se Ge Ge Se Se Ge Ge Se Se Ge Ge Se Se Ge Ge Se Se Ge Ge Se Se Ge Ge Se Se Ge Ge Se Se Ge Ge Se Se Ge", "substrate_atoms": 60, "positions_from_the_learned_potential_A": [[1.78, 2.74, 7.02], [0.09, 4.15, 6.83], [0.02, 1.48, 6.93], [0.05, 0.02, 8.51], [1.92, 1.29, 8.62], [1.93, 3.96, 8.7], [2.15, 2.72, 10.88], [3.79, 4.07, 10.86], [3.78, 1.35, 10.83], [0.0, 5.44, 12.69], [1.92, 1.36, 12.69], [1.92, 4.08, 12.69], [1.92, 2.72, 14.61], [0.0, 4.08, 14.61], [0.0, 1.36, 14.61], [0.0, 0.0, 16.54], [1.92, 1.36, 16.54], [1.92, 4.08, 16.54], [1.92, 2.72, 18.46], [0.0, 4.08, 18.46], [0.0, 1.36, 18.46], [0.11, 10.8, 20.26], [1.81, 1.42, 20.56], [1.84, 4.01, 20.55], [1.79, 2.74, 22.25], [0.03, 4.14, 22.58], [0.03, 1.31, 22.68], [0.05, 10.74, 24.2], [1.87, 1.24, 24.91], [1.87, 4.01, 24.67], [1.78, 8.18, 7.02], [0.09, 9.59, 6.83], [0.02, 6.91, 6.93], [0.05, 5.46, 8.51], [1.92, 6.72, 8.62], [1.93, 9.4, 8.7], [2.15, 8.16, 10.88], [3.79, 9.51, 10.86], [3.78, 6.79, 10.83], [0.0, 10.88, 12.69], [1.92, 6.8, 12.69], [1.92, 9.52, 12.69], [1.92, 8.16, 14.61], [0.0, 9.52, 14.61], [0.0, 6.8, 14.61], [0.0, 5.44, 16.54], [1.92, 6.8, 16.54], [1.92, 9.52, 16.54], [1.92, 8.16, 18.46], [0.0, 9.52, 18.46], [0.0, 6.8, 18.46], [0.1, 5.51, 20.26], [1.88, 6.73, 20.34], [1.87, 9.57, 20.34], [1.9, 8.15, 22.49], [3.84, 9.52, 22.45], [0.01, 6.8, 22.46], [0.07, 5.53, 24.18], [1.93, 6.66, 24.11], [1.9, 9.56, 24.19], [1.7, 9.44, 49.17], [3.63, 8.42, 47.82], [1.7, 0.77, 47.9], [3.63, 5.86, 47.35], [3.62, 0.41, 46.24], [1.71, 6.14, 45.7], [3.62, 2.88, 45.61], [1.7, 8.66, 45.07], [1.7, 3.13, 43.93], [3.62, 8.34, 43.4], [1.7, 0.66, 43.29], [3.63, 5.85, 42.82], [3.63, 0.41, 41.6], [1.7, 6.1, 41.12], [3.62, 2.9, 41.03], [1.7, 8.58, 40.56], [1.7, 3.14, 39.33], [3.62, 8.34, 38.87], [1.7, 0.66, 38.77], [3.63, 5.85, 38.29], [3.63, 0.41, 37.07], [1.7, 6.1, 36.6], [3.62, 2.9, 36.5], [1.7, 8.58, 36.04], [1.7, 3.14, 34.81], [3.62, 8.34, 34.35], [1.7, 0.66, 34.24], [3.63, 5.85, 33.77], [3.63, 0.41, 32.55], [1.7, 6.1, 32.07], [3.65, 2.91, 31.92], [1.68, 8.6, 31.57], [1.74, 3.16, 30.24], [3.6, 8.3, 29.89], [1.73, 0.55, 29.78], [3.54, 5.83, 28.77], [3.65, 10.48, 28.4], [1.6, 6.49, 27.34], [3.74, 2.8, 27.29], [1.83, 2.72, 25.84]], "relaxed_positions_A": [[1.78, 2.74, 7.02], [0.09, 4.15, 6.83], [0.02, 1.48, 6.93], [0.05, 0.02, 8.51], [1.92, 1.29, 8.62], [1.93, 3.96, 8.7], [2.15, 2.72, 10.88], [3.79, 4.07, 10.86], [3.78, 1.35, 10.83], [0.0, 5.44, 12.69], [1.92, 1.36, 12.69], [1.92, 4.08, 12.69], [1.92, 2.72, 14.61], [0.0, 4.08, 14.61], [0.0, 1.36, 14.61], [0.0, 0.0, 16.54], [1.92, 1.36, 16.54], [1.92, 4.08, 16.54], [1.92, 2.72, 18.46], [0.0, 4.08, 18.46], [0.0, 1.36, 18.46], [-0.08, 10.78, 20.4], [1.91, 1.32, 20.59], [1.86, 3.95, 20.46], [1.77, 2.78, 22.2], [0.08, 4.51, 22.61], [0.03, 1.31, 22.88], [0.05, 10.68, 24.27], [1.93, 1.09, 25.1], [1.94, 3.89, 24.58], [1.78, 8.18, 7.02], [0.09, 9.59, 6.83], [0.02, 6.91, 6.93], [0.05, 5.46, 8.51], [1.92, 6.72, 8.62], [1.93, 9.4, 8.7], [2.15, 8.16, 10.88], [3.79, 9.51, 10.86], [3.78, 6.79, 10.83], [0.0, 10.88, 12.69], [1.92, 6.8, 12.69], [1.92, 9.52, 12.69], [1.92, 8.16, 14.61], [0.0, 9.52, 14.61], [0.0, 6.8, 14.61], [0.0, 5.44, 16.54], [1.92, 6.8, 16.54], [1.92, 9.52, 16.54], [1.92, 8.16, 18.46], [0.0, 9.52, 18.46], [0.0, 6.8, 18.46], [-0.06, 5.58, 20.41], [1.86, 6.65, 20.19], [1.92, 9.52, 20.33], [1.96, 8.14, 22.4], [3.86, 9.64, 22.37], [0.03, 7.19, 21.84], [0.06, 5.51, 24.4], [1.96, 6.49, 23.82], [1.92, 9.54, 24.14], [1.83, 9.46, 49.01], [3.76, 8.45, 47.66], [1.83, 0.8, 47.74], [3.76, 5.89, 47.19], [3.75, 0.43, 46.07], [1.84, 6.17, 45.53], [3.75, 2.91, 45.45], [1.83, 8.68, 44.9], [1.83, 3.16, 43.77], [3.75, 8.36, 43.23], [1.83, 0.69, 43.13], [3.76, 5.88, 42.66], [3.76, 0.44, 41.43], [1.83, 6.12, 40.96], [3.75, 2.93, 40.86], [1.83, 8.61, 40.4], [1.83, 3.17, 39.17], [3.75, 8.36, 38.71], [1.83, 0.69, 38.6], [3.76, 5.88, 38.13], [3.76, 0.44, 36.91], [1.83, 6.12, 36.43], [3.75, 2.93, 36.34], [1.83, 8.61, 35.87], [1.83, 3.17, 34.64], [3.75, 8.36, 34.18], [1.83, 0.69, 34.08], [3.76, 5.88, 33.61], [3.76, 0.44, 32.38], [1.83, 6.12, 31.91], [3.77, 2.95, 31.78], [1.84, 8.64, 31.44], [1.85, 3.22, 30.1], [3.76, 8.37, 29.73], [1.86, 0.62, 29.69], [3.76, 5.94, 28.63], [3.78, 10.64, 28.25], [1.83, 6.65, 27.16], [3.85, 2.87, 27.28], [1.93, 2.67, 25.82]], "largest_force_eV_per_A": 0.599}, "notes_on_the_results": {"warnings": ["The calculated cell of GeSe differs in shape from its measured one by over 5%, so the fit and the strains may not be the real crystal's.", "Relaxation hadn't settled in the joined cell (0.60 eV/Å).", "PoO₂ relaxed to a volume 10% under that of the measured structure from which it started.", "The comparison with measurements had no search of the whole zone, and took every spin–orbit shift from r²SCAN, so it doesn't test how the edges of PoO₂ are found here."]}, "run_times": ["structure search with the learned potential PET-MAD and D3 (100 atoms): 467 s on 16 vCPUs (AMD EPYC).", "r²SCAN+rVV10 potentials and edges of a bulk crystal in our DFT code (3 atoms): 3 s on 16 vCPUs (AMD EPYC).", "HSE06 band edges of a bulk crystal in our DFT code (3 atoms): 12 s on 16 vCPUs (AMD EPYC).", "r²SCAN+rVV10 potentials and edges of a bulk crystal in our DFT code (8 atoms): 7 s on 16 vCPUs (AMD EPYC).", "HSE06 band edges of a bulk crystal in our DFT code (8 atoms): 10 s on 16 vCPUs (AMD EPYC).", "r²SCAN+rVV10 relaxation of a slab in our DFT code, 4 runs (60 to 100 atoms): 429 to 5,477 s each on 16 vCPUs (AMD EPYC, Intel Xeon).", "r²SCAN+rVV10 single point of a slab in our DFT code, 2 runs (60 to 100 atoms): 63 to 648 s each on 16 vCPUs (AMD EPYC).", "r²SCAN+rVV10 relaxation of a slab in our DFT code (40 atoms): 59 s on 16 vCPUs (Intel Xeon).", "r²SCAN+rVV10 single point of a slab in our DFT code (40 atoms): 43 s on 16 vCPUs (AMD EPYC).", "HSE06 band edges of PoO₂, at listed points and over the zone, in our DFT code (3 atoms): 7 s on 16 vCPUs (AMD EPYC).", "HSE06 band edges of PoO₂ over the zone, without and with spin–orbit coupling, each started from r²SCAN, in our DFT code (3 atoms): 23 s on 16 vCPUs (Intel Xeon).", "HSE06 band edges of GeSe, at listed points and over the zone, in our DFT code (8 atoms): 22 s on 16 vCPUs (Intel Xeon)."]}